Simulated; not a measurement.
{"formula": "Bi4V2O11", "space_group": "P-1", "property": "point defect", "of": {"defect": "Mo on V's site"}, "method": {"name": "DD-RSH-CAM supercell at one k-point, with the atoms held where r²SCAN left them after a search in PBEsol, and corrected for its size", "program": "Our DFT code for the hybrid's energies, with VASP 6.6.1 for the search and the defect's orbitals, our DFT code for the band gap and the permittivities, and pydefect 0.10.1 for the correction", "known_error": "Seventeen donors' levels were 0.19 eV from measured ones on average, but the six deeper than 0.1 eV were 0.4 off and the worst 1.7. Those checks against measurement, and any on this hybrid's levels in the notes, took its energies from VASP, and weren't repeated with our DFT code's, which are used here."}, "notes": ["Charges from +1 to −1 were calculated, in a supercell of 68 atoms whose images lie 10.1 Å apart. There, at one mean-value k-point, away from Γ, VASP relaxed eleven defect structures with PBEsol, and then, with r²SCAN, the best at each charge that the defect held. A relaxation stops, often at its first step in the second functional, once it is predicted to gain under 4 meV more in the first or 8 meV in the second, and that gain is counted. One that runs out of steps may have up to 50 meV left. The size correction (after Kumagai and Oba) uses a static permittivity of 26 to 53 by axis.", "Only the nearest neighbours are listed, so longer bonds may be left out."], "caution": "Some of these results are doubtful; see the notes after them.", "values": {"host_band_gap_eV": 4.04, "stable_charges": [1, 0], "further_charges_may_be_stable": true, "transition_levels": [{"charges": "+1/0", "above_valence_band_eV": 2.4, "below_conduction_band_eV": 1.64}]}, "structure": {"cell": {"a": 5.675, "b": 5.665, "c": 8.167, "alpha": 72.41, "beta": 86.84, "gamma": 85.68}, "sites": [["Bi", "2i", 0.2508, 0.4685, 0.6642], ["Bi", "2i", 0.2617, 0.085, 0.346], ["V", "2i", 0.2283, 0.7528, 0.0264], ["O", "1a", 0, 0, 0], ["O", "2i", 0.0168, 0.7629, 0.4939], ["O", "2i", 0.1142, 0.4876, 0.1516], ["O", "2i", 0.3386, 0.7291, 0.8324], ["O", "2i", 0.4376, 0.8053, 0.1438], ["O", "2i", 0.4877, 0.2574, 0.4879]], "relaxed_in": "r²SCAN", "starting_structure": "a calculated one from the Alexandria database"}, "ground_state": {"method": "r²SCAN", "program": "our DFT code", "energy_above_hull_meV_per_atom": 11, "magnetic_order": "none"}, "notes_on_the_results": {"notes": ["VASP then ran DD-RSH-CAM on four of the defect's structures and on the perfect cell, with the atoms held. Those are the states that were stable in r²SCAN or might become so, with any other spin that lay lowest in PBEsol but that neither of the two could hold, and the hybrid hasn't tested any other charge. The valence-band top is the perfect cell's highest level, moved by r²SCAN's step from its k-point to the true top, and the gap of 4.0 eV is DD-RSH-CAM's by our DFT code. These values leave out spin–orbit coupling, which narrows the ground state's gap by 0.08 eV. DD-RSH-CAM's share of exact exchange falls from 100% at short range to 18% at long range, which is the inverse of the crystal's electronic permittivity, and is half way between at 0.4 Å. Where a band edge is made of d levels whose shell isn't full, DD-RSH-CAM's gap can be far too wide: by 1 to 3 eV in the monoxides from MnO to NiO (Liu et al., 2020, J. Phys.: Condens. Matter 32, 015502). In our tests it is 0.7 eV too wide in TiO₂, whose shell is empty, and in LiCoO₂, whose cobalt has no moment, it is 6.5 eV where HSE06 gives 4.2. Our DFT code then ran each of VASP's DD-RSH-CAM supercells again, with its own PAW files, starting from VASP's spins, and sought no other spin. The hybrid's energies and forces, the potentials for its size corrections and the perfect cell's levels are all our DFT code's. VASP's runs give only the shapes and heights of the defect's orbitals, which decide whether a state counts, and the atoms' shares of the spin.", "As the Fermi level rises through the gap, the defect's charge goes from +1 to 0. (+1/0) lies 2.40 eV above the valence-band top and 1.64 eV below the conduction-band bottom. No negative state was found to be stable in the gap (but no starting structure put a second electron into the first one's distortion).", "At a charge of +1, it has 4 O at 1.72 to 1.84 Å, where V had 4 O at 1.66 to 1.81 Å. At a charge of 0, with one unpaired electron and 91% of the atoms' spin on one V, it has 4 O at 1.74 to 1.82 Å, where V had 4 O at 1.66 to 1.81 Å.", "At a charge of 0, DD-RSH-CAM leaves a force of 2.1 eV/Å, net of any in the perfect cell, on an atom, so that state might gain up to some tenths of an eV by relaxing. With self-interaction taken out, the study in r²SCAN traps an electron 0.62 eV from the conduction-band bottom, at a charge of 0. Methods can differ by half an eV or more on such a carrier, even on one structure.", "Where Mo has a partly filled d or f shell, its levels are less sure, since its structures and spins come from semilocal functionals, and a hybrid too can misplace such a shell. At a charge of −1 the extra electrons spread widely from each of the search's usual starting structures that settled in PBEsol, whose conduction band lies too low. So four distorted starting structures were relaxed again at a k-point where that band lies 0.24 eV higher. None gave a settled structure with those electrons localised in the gap. A DX centre isn't ruled out.", "The remaining notes are on the crystal's structure and ground state.", "Such an estimate is often off by about 10 meV per atom. The estimate rests on a structure that a learned potential relaxed, and DFT didn't.", "Another structure of this formula, one from the Materials Project in space group P2_1/c, lies 5 meV per atom below the crystal.", "Without spin–orbit coupling, a wide gap in r²SCAN of an oxide of Bi is typically within about 10% of the measured edge of absorption."]}, "run_times": {"this_property": ["Our DFT code, r²SCAN DFPT permittivity and Born charges with their ground state (17 atoms, 72 k-points, further k-points of its own for the field's response): 49 s on 16 vCPUs (AMD EPYC).", "Our DFT code, RPA@r²SCAN dielectric matrix at one q-point with its ground state (17 atoms, 2 k-points, 1,041 empty bands, 150 eV screening cutoff): 20 s on 16 vCPUs (AMD EPYC).", "Our DFT code, DD-RSH-CAM single point (17 atoms, 48 k-points): 2.4 min on 16 vCPUs (AMD EPYC).", "Our DFT code, DD-RSH-CAM's screened stand-in single point with band energies (17 atoms, 48 k-points, bands at 2 k-points): 4.0 min on 16 vCPUs (AMD EPYC).", "Our DFT code, r²SCAN single point (17 atoms, 48 k-points): 12 s on 4 vCPUs (AMD EPYC).", "Our DFT code, HSE06 single point with band energies (17 atoms, 48 k-points, bands at 2 k-points): 2.3 min on 16 vCPUs (AMD EPYC).", "Our DFT code, r²SCAN single point with band energies (17 atoms, 80 k-points, bands at 4 k-points): 10 s on 16 vCPUs (AMD EPYC).", "Our DFT code, r²SCAN DFPT Γ-point phonons, permittivity and Born charges with their ground state (17 atoms, 72 k-points, further k-points of its own for the field's response): 67 s on 16 vCPUs (AMD EPYC).", "Our DFT code, r²SCAN DFPT Γ-point phonons with their ground state (17 atoms, 280 k-points): 4.5 min on 16 vCPUs (AMD EPYC).", "pydefect, finite-size charge corrections, 22 runs: 2 to 4 s each on 4 vCPUs (AMD EPYC), summing to 54 s.", "Our DFT code, DD-RSH-CAM single point of a supercell, 5 runs (68 atoms, 1 k-point): from 4.1 min to 26 min (spin-polarised) on 4 vCPUs (Intel Xeon), summing to 67 min.", "Its runs, timed or not, include those on the perfect crystal, and the semilocal search for the defect's structures."]}}